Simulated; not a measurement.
{"formula": "Ba3MgIr2O9", "space_group": "P6_3/mmc", "property": "effective masses", "method": {"name": "HSE06 without spin–orbit coupling or phonons, as the bare bands' conductivity masses, averaged over each edge's carriers at 300 K", "program": "dft", "known_error": "We have no test on magnets or on bands so narrow, and in our tests on 15 crystals without moments and with gaps over 1 eV, HSE06's electron masses were typically 10% from the measured ones, while holes' are less sure."}, "notes": ["Holes at 300 K, from the DFT code's levels in HSE06, without spin–orbit coupling, which isn't set up here for magnets. The sums are on a k-mesh of 640 points, which is filled where there are carriers. HSE06's levels were found at 528 distinct points, and give a gap of 1.00 eV.", "Spin–orbit coupling on its heavy atoms can change the masses markedly.", "The remaining notes are on the crystal's structure and ground state.", "Without a U, r²SCAN can turn an insulating oxide or halide with moments into a metal.", "The magnetic orders were compared without spin–orbit coupling, which is strong on Ir, and can change which is lowest.", "r²SCAN can give a metal moments that are too large, or that the real one lacks, and can choose the wrong order."], "caution": "Some of these results are doubtful; see the notes after them.", "values": {"electron_mass_mₑ": 9.3, "electron_mass_in_the_lightest_direction_mₑ": 7.1, "electron_mass_in_the_heaviest_direction_mₑ": 23, "electron_density_of_states_mass_mₑ": 11, "effective_density_of_conduction_states_at_300_K_per_cm3": 8.5e+20, "hole_mass_mₑ": 8.8, "hole_mass_in_the_lightest_direction_mₑ": 5.9, "hole_mass_in_the_heaviest_direction_mₑ": 12, "hole_density_of_states_mass_mₑ": 5.9, "effective_density_of_valence_states_at_300_K_per_cm3": 3.6e+20}, "structure": {"cell": {"a": 5.759, "c": 14.18}, "sites": [["Ba", "2b", 0, 0, 0.25], ["Ba", "4f", "1/3", "2/3", 0.0849], ["Mg", "2a", 0, 0, 0], ["Ir", "4f", "1/3", "2/3", 0.6602], ["O", "6h", 0.5099, 0.0198, 0.25], ["O", "12k", 0.1728, 0.3456, 0.5832]], "relaxed_in": "r²SCAN", "starting_structure": "a calculated one from the Materials Project"}, "ground_state": {"method": "r²SCAN", "program": "dft", "energy_above_hull_meV_per_atom": 6, "magnetic_order": "antiferromagnetic"}, "notes_on_the_results": {"notes": ["Electrons at 300 K, from the DFT code's levels in HSE06, without spin–orbit coupling, which isn't set up here for magnets. The sums are on a k-mesh of 640 points, which is filled where there are carriers. HSE06's levels were found at 530 distinct points, and give a gap of 1.00 eV.", "Over all their valleys, the conductivity mass is 7.15 mₑ in the ab plane and 23.3 along c, with a harmonic mean of 9.30. The density-of-states mass is 10.5 mₑ, and so the complexity factor is 1.2, which is that mass over the conductivity mass's harmonic mean in all three directions, both unrounded, to the power 3/2. Somewhere among the calculated states within 0.1 eV of the edge, the band meets the next of its spin.", "The magnetic cell is twice as large as the crystal's primitive cell. That folds the bands, so the next band can be the same one, brought from another wavevector.", "In these bands the largest site moment is 0.69 μB, against r²SCAN's 0.34 μB. The masses are averaged over any magnetic domains, with the moments held in their order, which a real crystal may have lost at 300 K.", "Over all their valleys, the conductivity mass is 11.7 mₑ in the ab plane and 5.93 along c, with a harmonic mean of 8.82. The density-of-states mass is 5.93 mₑ, and so the complexity factor is 0.6, which is that mass over the conductivity mass's harmonic mean in all three directions, both unrounded, to the power 3/2. Somewhere among the calculated states within 0.1 eV of the edge, the band meets the next of its spin.", "HSE06 can hold up moments and open a false gap in a compound of a 4d or 5d metal that is really a metal, as many ruthenates and molybdates are.", "Real carriers in bands so narrow often hop as small polarons, which are left out.", "The remaining notes are on the crystal's structure and ground state.", "Spin–orbit coupling takes the ground state's density of states at the Fermi level from 0.18 to 0.54 per eV per atom. So large a change may come from a sharp peak, and is then unreliable.", "By the formula's charges, its Ir has four 5d electrons, and in an octahedron spin–orbit coupling usually leaves such an ion with no moment (J = 0). So the real crystal may well have no moments on Ir, and no order of them. In our tests K₂OsBr₆ and Ba₂YIrO₆ kept their moments even with the coupling, though both are really non-magnetic (Warzanowski et al., doi:10.1103/PhysRevB.108.125120, 2023; and Hammerath et al., arXiv:1707.06027, 2017).", "Spin–orbit coupling takes the ground state's largest spin moment from 0.34 to 0.23 μB."]}, "run_times": {"this_property": ["HSE06 single point with band energies (60 atoms, 8 k-points, bands at 5 k-points, spin-polarised): 2.0 min on 32 vCPUs (AMD EPYC).", "PBEsol+U single point, 3 runs (60 atoms, 4 k-points, spin-polarised): 27 to 30 s each on 4 vCPUs (AMD EPYC), summing to 85 s.", "PBEsol+U search for the lowest filling of the orbitals (60 atoms, 4 k-points, spin-polarised, light settings): 16 min on 16 vCPUs (AMD EPYC).", "PBEsol+U single point (60 atoms, 4 k-points, spin-polarised): 2.2 min on 4 vCPUs (AMD EPYC).", "HSE06 single point with band energies, 138 runs (60 atoms, 8 k-points, spin-polarised): from 25 min to 45 min (both of those: bands at 8 k-points) on 32 vCPUs, summing to 81 h.", "Together these used 2612 vCPU-hours."]}}